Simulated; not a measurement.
{"material": "P6₃/mmc Pt₂Si₃(0001) on Fd-3m LuRh₂(111)", "family": "joints between two conductors", "design": {"substrate": "LuRh2", "film": "Pt2Si3", "fit": 1}, "method": "One abrupt interface between two stoichiometric slabs in vacuum, at 0 K, with the film strained to the substrate. Indices are on the axes of each space group's standard setting. Each crystal was relaxed beforehand in r²SCAN+rVV10 in VASP. The learned potential PET-MAD ranked its faces and endings, and with D3 chose the arrangement, and but for magnetic metals and some other magnets set the film's thinning and inner displacements and each slab's far face, which DFT holds as they are. r²SCAN+rVV10 in our DFT code (PAW, 480 eV, dipole correction) relaxed up to 6 Å on each side of the interface, and the same atoms of each slab alone, for up to three pairs of endings. The values are those of the pair with the highest work of separation less the cost of its two cuts, which is the potential's less what the bare slabs gain in DFT.", "check_against_measurements": {"summary": "The works were compared with published values for 30 pairs. The 6 pairs of solid elements, whose values rest on estimated surface energies, were 0.27 J/m² off (root mean square), but the 24 of a metal on a carbide, nitride or boride, mostly measured as liquid drops and then raised by 28% (the median by which the solid metals' calculated surface energies exceed their liquids' measured surface tensions), were 1.3 J/m² too high on average, and their differences hardly beat predicting none (1.15 against 1.26 J/m²). The work functions of 41 faces, nearly all of elements, were 0.31 eV off, and 0.11 eV too low on average. Works between other compounds, and the distance, are unchecked. About a fifth of the library was added after this comparison: most of its magnets, ordered alloys and semimetals, every crystal of over 24 atoms, and those with Pr, Nd or a noble gas.", "properties": {"work of separation": {"bar": "missed, with an error in a change of 1.18 J/m², against a bar of 0.45 and 1.44 for predicting no change", "least_change_taken_as_resolved": "1.45 J/m²"}, "contact potential": {"bar": "missed, with an error in a change of 0.41 eV, against a bar of 0.30 and 0.82 for predicting no change", "least_change_taken_as_resolved": "0.45 eV"}}}, "known_limit": "Where our DFT code holds a lanthanide's 4f shell in the core, it uses pslibrary's PAW files with an added f projector. That projector was set by agreement with VASP, so a repeat in VASP isn't wholly independent.", "warnings": ["The 4f electrons of Lu are held in the core, as for a trivalent atom, by pslibrary's PAW files with an added f projector that was set by agreement with VASP.", "Nothing tests how far the two crystals would react in time, or whether this interface could be grown. Other faces, endings or oxygen contents can give very different values."], "substrate": {"formula": "LuRh2", "space_group": "Fd-3m", "lattice_lengths_A": [7.389, 7.389, 7.389], "face": "(111)", "cells_in_the_ending": 1, "outer_planes_before_relaxing": "Rh₃, Lu at 1.6 Å, Rh at 2.1 Å, Lu at 2.7 Å", "on_the_relaxed_bare_face": "each element's outermost atom lies at a depth of 0.0 Å for Rh and 1.2 Å for Lu", "bare_work_function_eV": 5.24}, "film": {"formula": "Pt2Si3", "space_group": "P6_3/mmc", "lattice_lengths_A": [3.903, 3.903, 12.003], "face": "(0001)", "cells_in_the_ending": 1, "outer_planes_before_relaxing": "Si, Pt at 0.9 Å, Si at 2.2 Å", "on_the_relaxed_bare_face": "each element's outermost atom lies at a depth of 0.0 Å for Si and 0.6 Å for Pt", "note": "The lattice lengths are the unstrained crystal's, and the bare levels the strained film's.", "bare_work_function_eV": 4.56}, "fit": "7 cells of Pt₂Si₃(0001) on 4 of LuRh₂(111), with [1-540] along [10-1], in 94.6 Å² and 142 atoms; the film is strained by +1.2% and +1.2% in the plane and −0.7% along its normal", "values": {"work_of_separation_J_per_m2": 3.61, "shortest_distance_across_A": 2.25, "contact_potential_eV": -0.68}, "standard_errors": {"work_of_separation_J_per_m2": 0.03, "contact_potential_eV": 1.32, "shortest_distance_across_A": 0.01}, "definitions": {"work_of_separation_J_per_m2": "The energy to part the interface into two relaxed slabs, with the film still strained.", "shortest_distance_across_A": "The shortest distance between an atom of the substrate and one of the film.", "contact_potential_eV": "The film's work function less the substrate's, on the bare faces that join.", "standard_errors": "Rough allowances for tied endings, a field in a slab, charge in r²SCAN's bands or a semimetal's gap on the k-mesh. They aren't statistical, and leave out the method's own error."}, "search": ["the learned potential PET-MAD, with D3's dispersion, relaxed 126 placings of 9 pairs of endings, and has a work of separation of 3.73 J/m² for this one", "LuRh₂ ends, before relaxing and in one cell of its face, in Rh₃, Lu at 1.6 Å, Rh at 2.1 Å, Lu at 2.7 Å", "Pt₂Si₃ ends, before relaxing and in one cell of its face, in Si, Pt at 0.9 Å, Si at 2.2 Å"], "other_endings": ["in the same DFT with Pt₂Si₃ ending in Si, Pt at 1.4 Å, Si at 2.2 Å, which ranks 0.08 J/m² behind: contact potential −0.93 eV and work of separation 3.59 J/m², with a bare work function of 4.32 eV for Pt₂Si₃ and Si–Rh nearest across (its joined cell's furthest atom, of Rh, moved 1.16 Å)", "in the same DFT with LuRh₂ ending in Lu, Rh₃ at 1.6 Å, which ranks 0.17 J/m² behind: contact potential +1.97 eV and work of separation 3.55 J/m², with a bare work function of 2.60 eV for LuRh₂ and Si–Rh nearest across (its joined cell's furthest atom, of Si, moved 2.07 Å; less sure, for a rearranged joined cell and a slab that may have changed form)", "another pair of endings ties with the first, in this ranking or in the potential's alone, so its values could have come first"], "bonding": "shortest distance across 2.25 Å (Si–Rh, the film's atom first); contacts within 1.17 times their covalent radii and 0.7 Å of both atoms' shortest: Si–Rh 21.1 per nm² at 2.25–2.85 Å, Pt–Rh 13.7 per nm² at 2.74–3.01 Å, Si–Lu 2.1 per nm² at 3.04–3.07 Å, Pt–Lu 1.1 per nm² at 3.60 Å", "structure": {"cell_A": [[10.45, 0.0, 0.0], [-5.225, 9.05, 0.0], [0.0, 0.0, 35.84]], "symbols": "Lu Rh Lu Rh Rh Rh Lu Rh Lu Rh Rh Rh Lu Rh Lu Rh Rh Rh Lu Rh Lu Rh Rh Rh Lu Rh Lu Rh Rh Rh Lu Rh Lu Rh Rh Rh Lu Rh Lu Rh Rh Rh Lu Rh Lu Rh Rh Rh Lu Rh Lu Rh Rh Rh Lu Rh Lu Rh Rh Rh Lu Rh Lu Rh Rh Rh Lu Rh Lu Rh Rh Rh Si Pt Si Pt Si Si Pt Si Pt Si Si Pt Si Pt Si Si Pt Si Pt Si Si Pt Si Pt Si Si Pt Si Pt Si Si Pt Si Pt Si Si Pt Si Pt Si Si Pt Si Pt Si Si Pt Si Pt Si Si Pt Si Pt Si Si Pt Si Pt Si Si Pt Si Pt Si Si Pt Si Pt Si", "substrate_atoms": 72, "positions_from_the_learned_potential_A": [[2.61, 1.5, 6.56], [5.22, 9.04, 6.86], [0.0, 3.01, 7.66], [3.93, 0.74, 9.05], [1.29, 0.75, 9.05], [2.62, 3.03, 9.05], [-0.0, 3.02, 10.76], [2.61, 1.51, 11.17], [0.0, 0.0, 11.73], [1.32, 2.25, 13.33], [9.13, 2.28, 13.31], [-2.6, 9.05, 13.4], [-5.17, 9.03, 14.94], [-0.01, 3.02, 15.39], [2.72, 1.55, 16.16], [-1.39, 3.63, 17.47], [1.2, 3.96, 17.45], [0.17, 1.55, 17.49], [-0.0, 6.03, 6.56], [7.83, 4.52, 6.86], [-2.61, 7.54, 7.66], [1.32, 5.27, 9.05], [-1.32, 5.27, 9.05], [0.01, 7.55, 9.05], [-2.61, 7.54, 10.76], [0.0, 6.03, 11.17], [-2.61, 4.53, 11.73], [-1.28, 6.79, 13.32], [6.54, 6.77, 13.26], [0.03, 4.54, 13.31], [7.79, 4.49, 14.93], [-2.7, 7.33, 15.44], [-0.0, 6.11, 16.04], [-3.9, 8.37, 17.42], [-1.28, 8.21, 17.38], [-2.6, 5.99, 17.83], [7.83, 1.5, 6.56], [-0.01, 9.04, 6.86], [5.23, 3.01, 7.66], [9.16, 0.74, 9.05], [6.52, 0.75, 9.05], [7.84, 3.03, 9.05], [5.22, 3.02, 10.76], [7.84, 1.51, 11.17], [5.23, 0.0, 11.73], [6.53, 2.26, 13.4], [3.91, 2.25, 13.32], [7.86, 0.03, 13.36], [5.23, 0.04, 14.92], [5.1, 3.12, 15.47], [7.85, 1.37, 16.21], [3.85, 3.72, 17.88], [6.56, 3.73, 17.42], [5.27, 1.5, 17.5], [5.22, 6.03, 6.56], [2.61, 4.52, 6.86], [2.61, 7.54, 7.66], [6.54, 5.27, 9.05], [3.91, 5.27, 9.05], [5.23, 7.55, 9.05], [2.61, 7.54, 10.76], [5.23, 6.03, 11.17], [2.61, 4.53, 11.73], [3.95, 6.81, 13.34], [1.33, 6.81, 13.38], [5.21, 4.54, 13.31], [2.64, 4.57, 14.93], [2.71, 7.57, 15.5], [5.24, 6.05, 16.48], [1.34, 8.28, 17.58], [4.01, 8.42, 18.43], [2.68, 6.01, 17.48], [7.83, 0.25, 29.28], [3.37, 7.16, 28.66], [4.81, 8.83, 27.53], [2.95, 6.69, 25.94], [2.22, 8.87, 25.12], [3.05, 6.69, 23.56], [2.29, 8.76, 22.7], [4.15, 8.26, 21.07], [7.15, 0.4, 20.06], [2.2, 7.07, 19.44], [4.84, 2.83, 29.28], [5.61, 0.69, 28.66], [7.05, 2.37, 27.53], [5.19, 0.22, 25.94], [4.46, 2.4, 25.12], [5.28, 0.34, 23.53], [4.58, 2.56, 22.74], [6.61, 2.36, 21.27], [4.18, 2.06, 20.11], [-0.33, 9.0, 19.31], [-1.13, 8.01, 29.28], [-0.37, 5.87, 28.66], [1.08, 7.54, 27.53], [-0.78, 5.39, 25.94], [-1.51, 7.57, 25.12], [-0.8, 5.5, 23.56], [-1.53, 7.74, 22.75], [0.62, 7.12, 21.4], [-1.64, 7.12, 20.11], [-0.49, 5.26, 18.91], [1.86, 5.42, 29.28], [2.62, 3.28, 28.66], [4.07, 4.95, 27.53], [2.2, 2.81, 25.94], [1.48, 4.99, 25.12], [2.28, 2.91, 23.56], [1.44, 5.1, 22.76], [3.59, 4.51, 21.66], [1.59, 4.69, 20.07], [2.04, 2.46, 19.05], [1.11, 1.54, 29.28], [-3.35, 8.45, 28.66], [3.32, 1.08, 27.53], [-3.77, 7.98, 25.94], [0.73, 1.11, 25.12], [-3.8, 8.1, 23.53], [0.81, 1.26, 22.72], [2.75, 0.44, 21.2], [0.58, 0.69, 20.06], [-4.06, 7.29, 19.4], [5.59, 6.71, 29.28], [6.35, 4.57, 28.66], [-2.65, 6.25, 27.53], [5.93, 4.1, 25.94], [5.21, 6.28, 25.12], [6.06, 4.19, 23.57], [5.29, 6.29, 22.66], [-2.9, 5.82, 21.79], [4.39, 6.04, 19.95], [5.63, 4.06, 19.47], [-1.87, 4.13, 29.28], [-1.11, 1.99, 28.66], [0.34, 3.66, 27.53], [8.92, 1.52, 25.94], [8.19, 3.69, 25.12], [8.97, 1.46, 23.54], [8.3, 3.63, 22.73], [-0.05, 3.09, 21.06], [8.07, 4.04, 20.04], [8.87, 1.82, 19.09]], "relaxed_positions_A": [[2.61, 1.5, 6.56], [5.22, 9.04, 6.86], [0.0, 3.01, 7.66], [3.93, 0.74, 9.05], [1.29, 0.75, 9.05], [2.62, 3.03, 9.05], [-0.0, 3.02, 10.76], [2.61, 1.51, 11.17], [0.0, 0.0, 11.73], [1.28, 2.23, 13.3], [9.1, 2.3, 13.31], [-2.63, 9.04, 13.38], [-5.19, 9.02, 14.95], [-0.03, 3.01, 15.37], [2.71, 1.53, 16.17], [-1.45, 3.55, 17.49], [1.1, 4.1, 17.44], [0.29, 1.61, 17.52], [-0.0, 6.03, 6.56], [7.83, 4.52, 6.86], [-2.61, 7.54, 7.66], [1.32, 5.27, 9.05], [-1.32, 5.27, 9.05], [0.01, 7.55, 9.05], [-2.61, 7.54, 10.76], [0.0, 6.03, 11.17], [-2.61, 4.53, 11.73], [-1.27, 6.81, 13.29], [6.53, 6.74, 13.28], [0.04, 4.54, 13.3], [7.77, 4.47, 14.96], [-2.67, 7.34, 15.38], [-0.04, 6.13, 16.06], [-3.88, 8.34, 17.34], [-1.27, 8.19, 17.37], [-2.59, 5.96, 17.76], [7.83, 1.5, 6.56], [-0.01, 9.04, 6.86], [5.23, 3.01, 7.66], [9.16, 0.74, 9.05], [6.52, 0.75, 9.05], [7.84, 3.03, 9.05], [5.22, 3.02, 10.76], [7.84, 1.51, 11.17], [5.23, 0.0, 11.73], [6.51, 2.28, 13.36], [3.88, 2.25, 13.29], [7.84, 0.05, 13.36], [5.23, 0.05, 14.9], [5.07, 3.14, 15.4], [7.85, 1.33, 16.25], [3.77, 3.67, 17.73], [6.46, 3.74, 17.41], [5.28, 1.48, 17.39], [5.22, 6.03, 6.56], [2.61, 4.52, 6.86], [2.61, 7.54, 7.66], [6.54, 5.27, 9.05], [3.91, 5.27, 9.05], [5.23, 7.55, 9.05], [2.61, 7.54, 10.76], [5.23, 6.03, 11.17], [2.61, 4.53, 11.73], [3.95, 6.83, 13.31], [1.32, 6.81, 13.38], [5.18, 4.55, 13.29], [2.62, 4.58, 14.95], [2.69, 7.54, 15.48], [5.24, 6.06, 16.48], [1.35, 8.27, 17.58], [4.02, 8.49, 18.26], [2.74, 6.03, 17.55], [7.83, 0.25, 29.29], [3.36, 7.16, 28.66], [4.81, 8.83, 27.54], [2.94, 6.69, 25.95], [2.22, 8.87, 25.13], [3.09, 6.74, 23.59], [2.33, 8.82, 22.71], [4.39, 8.27, 21.46], [7.13, 0.38, 20.06], [2.29, 7.14, 19.47], [4.84, 2.83, 29.29], [5.6, 0.7, 28.66], [7.05, 2.37, 27.54], [5.18, 0.22, 25.95], [4.46, 2.4, 25.13], [5.29, 0.37, 23.56], [4.6, 2.59, 22.73], [6.6, 2.32, 21.33], [4.09, 2.14, 20.08], [-0.33, 9.12, 19.25], [-1.13, 8.01, 29.29], [-0.37, 5.87, 28.66], [1.08, 7.54, 27.54], [-0.79, 5.4, 25.95], [-1.51, 7.57, 25.13], [-0.74, 5.54, 23.56], [-1.49, 7.75, 22.71], [0.66, 7.18, 21.43], [-1.65, 7.19, 20.04], [-0.59, 5.23, 18.95], [1.85, 5.42, 29.29], [2.62, 3.28, 28.66], [4.06, 4.96, 27.54], [2.2, 2.81, 25.95], [1.47, 4.99, 25.13], [2.29, 2.93, 23.56], [1.51, 5.17, 22.77], [3.62, 4.56, 21.63], [1.51, 4.72, 20.09], [1.97, 2.53, 19.01], [1.11, 1.54, 29.29], [-3.36, 8.45, 28.66], [3.32, 1.08, 27.54], [-3.78, 7.98, 25.95], [0.72, 1.11, 25.13], [-3.73, 8.11, 23.57], [0.82, 1.27, 22.71], [2.76, 0.49, 21.24], [0.53, 0.64, 20.07], [-4.06, 7.36, 19.36], [5.59, 6.71, 29.29], [6.35, 4.57, 28.66], [-2.65, 6.25, 27.54], [5.93, 4.1, 25.95], [5.2, 6.28, 25.13], [6.12, 4.18, 23.59], [5.36, 6.3, 22.68], [-2.9, 5.83, 21.67], [4.41, 6.17, 19.99], [5.51, 4.12, 19.42], [-1.88, 4.13, 29.29], [-1.12, 1.99, 28.66], [0.33, 3.66, 27.54], [8.91, 1.52, 25.95], [8.19, 3.7, 25.13], [8.99, 1.53, 23.56], [8.39, 3.69, 22.69], [-0.06, 3.1, 21.14], [7.88, 3.97, 20.0], [8.9, 1.74, 19.08]], "largest_force_eV_per_A": 0.047}, "run_times": ["structure search with the learned potential PET-MAD and D3 (142 atoms): 676 s on 16 vCPUs (AMD EPYC).", "r²SCAN+rVV10 relaxation of a slab in our DFT code, 5 runs (72 to 142 atoms): 306 to 3,888 s each on 16 vCPUs (AMD EPYC, Intel Xeon).", "r²SCAN+rVV10 single point of a slab in our DFT code, 5 runs (72 to 142 atoms): 436 to 2,169 s each on 16 vCPUs (AMD EPYC, Intel Xeon).", "r²SCAN+rVV10 relaxation of a slab in our DFT code, 2 runs (70 atoms): 47 to 99 s each on 16 vCPUs (AMD EPYC).", "r²SCAN+rVV10 single point of a slab in our DFT code, 2 runs (70 atoms): 29 to 136 s each on 16 vCPUs (AMD EPYC, Intel Xeon)."]}